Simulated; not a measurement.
{"formula": "La2Ti2O7", "space_group": "P2_1", "property": "a calculation that gave no result", "of": "relaxed structure and ground state", "method": {"name": "SCAN", "program": "VASP 6.6.1", "in_general": "The crystal is relaxed with density functional theory in VASP, a plane-wave PAW code, using SCAN, a meta-GGA functional, with spin. DFT starts from a learned potential's guess (PET-MAD or PET-OMat) where that lies near the starting structure, and from the starting structure too where the guess goes far. A few collinear magnetic orders are tried wherever a moment survives, and the relaxation keeps the starting symmetry unless such an order lowers it. All this is at 0 K, for perfectly ordered crystals, without zero-point energy, spin–orbit coupling, a Hubbard U or long-range dispersion forces. VASP gives the energies, forces and stresses, and our own optimiser moves the atoms and the cell, with the stress corrected for the finite cutoff."}, "notes": ["Its times may leave out other runs that it had begun."], "structure": {"relaxed_in": null, "starting_structure": "a measured one from the Crystallography Open Database", "before_relaxation": {"space_group": "P2_1", "cell": {"a": 7.8, "b": 5.546, "c": 13.011, "beta": 98.6}, "sites": [["La", "2a", 0.1475, 0, 0.0836], ["La", "2a", 0.2259, 0.587, 0.4007], ["La", "2a", 0.2789, 0.0913, 0.6138], ["La", "2a", 0.3502, 0.5387, 0.8909], ["Ti", "2a", 0.032, 0.5783, 0.6191], ["Ti", "2a", 0.078, 0.0467, 0.8228], ["Ti", "2a", 0.4167, 0.5438, 0.1737], ["Ti", "2a", 0.4729, 0.0815, 0.38], ["O", "2a", 0.03, 0.3173, 0.516], ["O", "2a", 0.033, 0.8813, 0.687], ["O", "2a", 0.089, 0.7873, 0.909], ["O", "2a", 0.098, 0.3723, 0.726], ["O", "2a", 0.121, 0.2633, 0.932], ["O", "2a", 0.175, 0.6203, 0.2], ["O", "2a", 0.224, 0.0423, 0.391], ["O", "2a", 0.275, 0.6433, 0.59], ["O", "2a", 0.327, 0.0183, 0.812], ["O", "2a", 0.387, 0.2723, 0.102], ["O", "2a", 0.401, 0.7523, 0.06], ["O", "2a", 0.441, 0.3863, 0.311], ["O", "2a", 0.479, 0.3153, 0.52], ["O", "2a", 0.483, 0.8783, 0.271]]}}, "notes_on_the_results": {"notes": ["It was stopped before it finished."]}, "run_times": {"this_calculation": ["The learned potential PET-MAD, first guess at the structure, which DFT may not use (44 atoms): 22 s on 4 vCPUs (AMD EPYC).", "VASP, SCAN single point (44 atoms, 12 k-points, spin-polarised, light settings): 26 min on 16 vCPUs (Intel Xeon).", "The learned potential PET-OMat, finite-difference Hessian to precondition DFT's relaxation (44 atoms): 40 s on 4 vCPUs (AMD EPYC).", "VASP, SCAN relaxation (44 atoms, 12 k-points, 16 steps): 2.9 h on 16 vCPUs (AMD EPYC).", "VASP, SCAN single point, unfinished (44 atoms, 48 k-points): 6.0 h on 16 vCPUs (AMD EPYC).", "Together these used 150 vCPU-hours."]}}